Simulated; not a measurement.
{"formula": "Bi2MgO6", "space_group": "P4_2/mnm", "property": "self-trapping of a carrier as a small polaron", "of": {"carrier": "electron"}, "method": {"name": "r²SCAN supercell at one k-point, searched from several distortions in PBEsol, with the carrier's self-interaction avoided by taking its energy from an orbital of the distorted, neutral cell and its forces from a run with a twentieth of it, and corrected for the cell's size", "program": "VASP 6.6.1, with our DFT code for the permittivities, and pydefect 0.10.1 for the correction", "known_error": "In 34 cases in oxides and halides, of which only three were free holes, it agreed with measurement on whether a carrier traps itself."}, "notes": ["The values leave out spin–orbit coupling.", "The remaining notes are on the crystal's structure and ground state.", "The ground state's two gaps alone don't show whether spin–orbit coupling has inverted the bands."], "caution": "Some of these results are doubtful; see the notes after them.", "structure": {"cell": {"a": 4.843, "c": 9.762}, "sites": [["Bi", "4e", 0, 0, 0.333], ["Mg", "2a", 0, 0, 0], ["O", "4f", 0.3035, 0.3035, 0], ["O", "8j", 0.3075, 0.3075, 0.3344]], "relaxed_in": "r²SCAN", "starting_structure": "a calculated one from the Materials Project"}, "values": {"trapping_energy_eV": null}, "ground_state": {"method": "r²SCAN", "program": "our DFT code", "energy_above_hull_meV_per_atom": 14, "magnetic_order": "none"}, "notes_on_the_results": {"notes": ["The supercell has 72 atoms, and its images lie 9.7 Å apart. In that cell, at one mean-value k-point, away from Γ, VASP relaxed two starting distortions with PBEsol, in which none gave a state that counts as trapped, and then the likeliest of them with r²SCAN. In r²SCAN, at that k-point, the undistorted cell's lowest empty orbital is 68% on O and 29% on Bi, counting only what lies within spheres about the atoms, which would miss much of it if it is s-like. The electron's level is the energy of the lowest empty orbital of the distorted, neutral cell.", "Self-trapping energy: not settled, since from one starting structure its level reached the other band edge, which a semilocal gap puts too near, and the method can't follow it there.", "No starting structure that finished left the electron localised.", "The remaining notes are on the crystal's structure and ground state.", "In r²SCAN, a gap as narrow as this crystal's is often half the real one, or less."]}, "run_times": {"this_property": ["Our DFT code, r²SCAN DFPT permittivity and Born charges with their ground state (18 atoms, 75 k-points): 2.5 min on 16 vCPUs (AMD EPYC).", "Our DFT code, r²SCAN DFPT Γ-point phonons with their ground state (18 atoms, 75 k-points): 15 min on 16 vCPUs (AMD EPYC)."]}}